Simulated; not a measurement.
{"formula": "LiAlGe", "space_group": "F-43m", "property": "point defect", "of": {"defect": "Li on Al's site"}, "method": {"name": "HSE06 supercell at one k-point, with the atoms held where r²SCAN left them after a search in PBEsol, and corrected for its size", "program": "VASP 6.6.1, with our DFT code for the band gap and the permittivities, and pydefect 0.10.1 for the correction"}, "notes": ["Only the nearest neighbours are listed, so longer bonds may be left out.", "A shallow level's depth isn't the hybrid's own, since the model takes its mass and permittivity from the study in r²SCAN."], "caution": "The crystal's structure or ground state is in some doubt; see the notes after the results.", "structure": {"cell": {"a": 5.968}, "sites": [["Li", "4a", 0, 0, 0], ["Al", "4b", 0.5, 0.5, 0.5], ["Ge", "4c", 0.25, 0.25, 0.25]], "relaxed_in": "r²SCAN", "starting_structure": "a measured one from the Crystallography Open Database"}, "values": {"host_band_gap_eV": 0.42, "stable_charges": [0, -1, -2], "transition_levels": [{"charges": "0/-1", "above_valence_band_eV": 0.02, "below_conduction_band_eV": 0.4, "kind": "shallow acceptor"}, {"charges": "-1/-2", "above_valence_band_eV": 0.08, "below_conduction_band_eV": 0.34, "kind": "shallow acceptor"}]}, "ground_state": {"method": "r²SCAN", "program": "our DFT code", "energy_above_hull_meV_per_atom": 0, "magnetic_order": "none"}, "notes_on_the_results": {"notes": ["Charges from +2 to −2 were calculated, in a supercell of 48 atoms whose images lie 10.3 Å apart. There, at one mean-value k-point, away from Γ, VASP relaxed 14 defect structures with PBEsol, and then, with r²SCAN, the best at each charge that the defect held. A relaxation stops, often at its first step in the second functional, once it is predicted to gain under 4 meV more in the first or 8 meV in the second, and that gain is counted. One that runs out of steps may have up to 50 meV left. The size correction (after Kumagai and Oba) uses a static permittivity of 16.9.", "VASP then ran HSE06 on two of the defect's structures and on the perfect cell, with the atoms held. Those are the states that were stable in r²SCAN or might become so, and the hybrid hasn't tested any other charge. The valence-band top is the perfect cell's highest level, moved by r²SCAN's step from its k-point to the true top, and the gap of 0.4 eV is HSE06's by our DFT code.", "As the Fermi level rises through the gap, the defect's charge goes from 0 to −1, then −2. (0/−1) is shallow: no deeper state of its hole was found, and a hydrogen-like model with a calculated band mass of 0.41 free-electron masses binds it by roughly 0.02 eV. (−1/−2) is shallow: no deeper state of its hole was found, and a hydrogen-like model with a calculated band mass of 0.41 free-electron masses binds it by roughly 0.079 eV. No positive state was found to be stable in the gap.", "Counting from the valence-band top, the study from r²SCAN's energies, in the same gap, has (0/−1) shallow, about 0.02 eV from the valence-band top by a hydrogen-like model; (−1/−2) shallow, about 0.079 eV from the valence-band top by a hydrogen-like model.", "At a charge of −2, it has 4 Ge at 2.63 Å and 6 Li at 2.86 to 2.90 Å, where Al had 4 Ge at 2.58 Å and 6 Li at 2.98 Å.", "The remaining notes are on the crystal's structure and ground state.", "Learned potentials relaxed some other structures of this formula and put them higher, and DFT didn't calculate them, so one may still be lower.", "In r²SCAN, a gap as narrow as this crystal's is often half the real one, or less."], "on_the_method": {"known_error": "This sort of defect wasn't checked systematically, but donors' levels deeper than 0.1 eV were 0.3 eV from measured ones on average, and anion vacancies' 0.5 eV."}}, "run_times": {"this_property": ["Our DFT code, r²SCAN single point (3 atoms, 6×6×6 k-mesh): 4 s on 4 vCPUs (AMD EPYC).", "Our DFT code, HSE06 single point with band energies (3 atoms, 7×7×7 k-mesh, bands at 2 k-points): 19 s on 16 vCPUs (AMD EPYC).", "Our DFT code, r²SCAN single point with band energies (3 atoms, 7×7×7 k-mesh, bands at 4 k-points): 5 s on 4 vCPUs (AMD EPYC).", "Our DFT code, r²SCAN DFPT Γ-point phonons, permittivity and Born charges with their ground state (3 atoms, 7×7×7 k-mesh, 10×10×10 k-mesh for the density and further k-points of its own for the field's response): 20 s on 4 vCPUs (AMD EPYC).", "pydefect, finite-size charge corrections, 15 runs: 2 to 3 s each on 4 vCPUs, summing to 33 s.", "Its runs, timed or not, include those on the perfect crystal, and the semilocal search for the defect's structures."]}}